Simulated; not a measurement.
{"formula": "SrZnZr2N4", "space_group": "Cmcm", "property": "phonon spectrum", "method": {"name": "harmonic phonons by finite displacements in r²SCAN", "program": "The DFT code for the forces and phonopy 4.13 for the interpolation, with our own scripts for the force constants and sums", "known_error": "In our tests of r²SCAN on insulators without moments, the highest optical frequency at Γ, without any longitudinal shift, was typically 1.3% from the measured one (91 crystals) and the entropy at 298 K 1.2% (62), with nine in ten within about 6 and 4%, but one soft polar mode was 30% too low."}, "notes": ["The force constants are from frozen waves at 6 distinct wavevectors, on a superlattice that is at least 6 Å across.", "The LO–TO splitting is from Born charges and ε∞ found by perturbation theory with r²SCAN.", "The optical frequencies at Γ are without the shift of the longitudinal modes.", "On a superlattice under 10 Å across the displacements may be off by 5% or more, since it has few of the long waves on which they rest.", "The sums over the modes are given whether or not the crystal survives to each temperature, and leave out anharmonicity and thermal expansion.", "An instability between the calculated wavevectors could be missed, as could a weak one to a uniform strain.", "The Debye temperature is that of a Debye spectrum with the same mean frequency, and can lie far from the usual one, which rests on the sound waves.", "The dispersion's lines are in the reciprocal axes of the conventional cell, and run from Γ up to the wave that doubles the primitive cell. A point with * is interpolated, which is least sure for the lowest branches, and can make a real mode imaginary. At ζ = 0 the longitudinal modes have their shift for that direction. On a superlattice under 10 Å across, a low mode with * can be off by half or more, as one was in our test of HfVGe.", "Wavevectors q are in the reciprocal axes of the conventional cell. After ≡ comes the shortest equivalent one."], "structure": {"cell": {"a": 3.337, "b": 11.156, "c": 11.393}, "sites": [["Sr", "4c", 0, 0.1013, 0.25], ["Zn", "4c", 0, 0.835, 0.25], ["Zr", "8f", 0, 0.366, 0.0504], ["N", "4a", 0, 0, 0], ["N", "4c", 0, 0.4302, 0.25], ["N", "8f", 0, 0.2589, 0.6032]], "relaxed_in": "r²SCAN", "starting_structure": "a calculated one from the Alexandria database"}, "values": {"has_imaginary_modes": false, "highest_frequency_cm-1": 778, "optical_frequencies_at_gamma_cm-1": [69, 85, 87, 100, 102, 102, 110, 113, 114, 117, 151, 168, 169, 183, 187, 190, 193, 199, 213, 242, 243, 264, 285, 287, 311, 312, 379, 392, 393, 395, 399, 403, 408, 435, 456, 507, 513, 516, 554, 596, 599, 682, 704, 714, 758], "highest_longitudinal_frequency_at_gamma_cm-1": 778, "frequencies_at_zone_boundary_cm-1": {"q = (1, 0, 0) ≡ (0, 1, 0)": [52, 69, 71, 86, 86, 101, 102, 112, 114, 117, 136, 138, 152, 169, 179, 183, 184, 208, 213, 224, 242, 243, 245, 251, 257, 258, 261, 316, 320, 334, 339, 358, 401, 408, 421, 423, 446, 449, 533, 564, 565, 597, 599, 609, 688, 694, 714, 763], "q = (0, 0, 1/2)": [52, 52, 55, 55, 94, 94, 100, 100, 105, 105, 109, 109, 125, 125, 174, 174, 191, 191, 195, 195, 215, 215, 236, 236, 281, 281, 313, 313, 393, 393, 394, 394, 401, 401, 408, 408, 453, 453, 515, 515, 554, 554, 598, 598, 708, 708, 753, 753], "q = (1, 0, 1/2) ≡ (0, 1, 1/2)": [64, 64, 83, 83, 89, 89, 107, 107, 115, 115, 140, 140, 164, 164, 174, 174, 205, 205, 216, 216, 234, 234, 255, 255, 260, 260, 272, 272, 337, 337, 350, 350, 404, 404, 422, 422, 449, 449, 544, 544, 589, 589, 598, 598, 695, 695, 740, 740], "q = (1/2, 1/2, 0)": [83, 88, 100, 103, 107, 121, 141, 150, 151, 156, 157, 169, 172, 176, 184, 200, 206, 208, 221, 254, 259, 272, 306, 307, 313, 314, 320, 339, 343, 354, 378, 402, 421, 424, 452, 458, 464, 480, 500, 519, 527, 545, 637, 640, 666, 679, 716, 721], "q = (1/2, 1/2, 1/2)": [85, 85, 98, 98, 125, 125, 137, 137, 153, 153, 166, 166, 174, 174, 188, 188, 206, 206, 245, 245, 262, 262, 308, 308, 314, 314, 327, 327, 343, 343, 395, 395, 421, 421, 459, 459, 467, 467, 512, 512, 537, 537, 638, 638, 673, 673, 718, 718]}, "dispersion_cm-1": {"(ζ, 0, 0)": {"ζ = 0": [0, 0, 0, 69, 85, 87, 102, 102, 110, 113, 114, 117, 123, 151, 168, 183, 187, 188, 190, 193, 213, 242, 243, 264, 285, 287, 311, 312, 379, 390, 392, 393, 399, 403, 408, 435, 456, 507, 510, 513, 516, 553, 599, 653, 682, 704, 714, 758], "ζ = 1/2*": [67, 88, 99, 106, 128, 131, 132, 135, 148, 154, 162, 169, 180, 181, 185, 197, 206, 210, 212, 248, 261, 284, 298, 306, 317, 317, 325, 331, 355, 357, 359, 388, 434, 442, 442, 447, 463, 487, 500, 522, 526, 541, 630, 648, 666, 679, 715, 722], "ζ = 1": [52, 69, 71, 86, 86, 101, 102, 112, 114, 117, 136, 138, 152, 169, 179, 183, 184, 208, 213, 224, 242, 243, 245, 251, 257, 258, 261, 316, 320, 334, 339, 358, 401, 408, 421, 423, 446, 449, 533, 564, 565, 597, 599, 609, 688, 694, 714, 763]}, "(0, ζ, 0)": {"ζ = 0": [0, 0, 0, 69, 85, 87, 99, 102, 102, 110, 114, 117, 126, 151, 169, 176, 183, 187, 190, 193, 199, 242, 243, 243, 264, 287, 311, 312, 346, 392, 393, 395, 399, 403, 408, 435, 456, 507, 509, 516, 539, 596, 599, 600, 682, 704, 714, 778], "ζ = 1/2*": [40, 50, 78, 86, 96, 99, 102, 103, 106, 114, 115, 115, 139, 171, 175, 181, 184, 187, 196, 220, 223, 223, 238, 247, 260, 291, 293, 320, 340, 364, 366, 372, 383, 403, 416, 417, 455, 476, 528, 543, 557, 596, 599, 605, 684, 700, 714, 770], "ζ = 1": [52, 69, 71, 86, 86, 101, 102, 112, 114, 117, 136, 138, 152, 169, 179, 183, 184, 208, 213, 224, 242, 243, 245, 251, 257, 258, 261, 316, 320, 334, 339, 358, 401, 408, 421, 423, 446, 449, 533, 564, 565, 597, 599, 609, 688, 694, 714, 763]}, "(0, 0, ζ)": {"ζ = 0": [0, 0, 0, 76, 85, 87, 99, 102, 102, 110, 113, 114, 126, 168, 169, 183, 185, 187, 190, 193, 199, 213, 242, 243, 281, 285, 311, 312, 379, 392, 393, 395, 399, 403, 407, 434, 435, 456, 513, 516, 553, 554, 596, 599, 704, 714, 746, 758], "ζ = 1/4*": [28, 30, 51, 70, 73, 95, 100, 101, 102, 109, 112, 113, 125, 148, 170, 179, 187, 191, 193, 198, 200, 219, 237, 241, 281, 283, 312, 313, 383, 393, 395, 397, 400, 402, 403, 421, 446, 455, 514, 516, 554, 554, 597, 599, 705, 712, 749, 757], "ζ = 1/2": [52, 52, 55, 55, 94, 94, 100, 100, 105, 105, 109, 109, 125, 125, 174, 174, 191, 191, 195, 195, 215, 215, 236, 236, 281, 281, 313, 313, 393, 393, 394, 394, 401, 401, 408, 408, 453, 453, 515, 515, 554, 554, 598, 598, 708, 708, 753, 753]}}, "density_of_states": {"bin_width_cm-1": 40, "percent_of_modes": [0, 3, 10, 11, 10, 9, 7, 6, 6, 5, 5, 5, 5, 4, 1, 3, 2, 4, 2, 0]}, "mean_frequency_cm-1": 323, "mean_frequency_by_element_cm-1": {"Sr": 142, "Zn": 221, "Zr": 188, "N": 461}, "debye_temperature_of_the_mean_frequency_K": 620, "widest_gap_cm-1": 0, "zero_point_energy_meV_per_atom": 60.1, "vibrational_free_energy_meV_per_atom": {"50 K": 60, "100 K": 58, "200 K": 48, "298 K": 29, "600 K": -64, "1000 K": -245}, "vibrational_entropy_J_per_K_mol_atoms": {"50 K": 1.4, "100 K": 5.6, "200 K": 14.3, "298 K": 21.6, "600 K": 36.9, "1000 K": 49.1}, "isochoric_heat_capacity_J_per_K_mol_atoms": {"50 K": 3.4, "100 K": 9.0, "200 K": 16.3, "298 K": 19.9, "600 K": 23.4, "1000 K": 24.4}, "isochoric_specific_heat_at_298_K_J_per_g_K": 0.406, "mean_on_site_force_constant_N_per_m": {"Sr": 122, "Zn": 231, "Zr": 243, "N": 196}, "rms_displacement_along_one_axis_at_298_K_Å": {"Sr": 0.079, "Zn": 0.064, "Zr": 0.071, "N": 0.074}, "rms_displacement_along_one_axis_at_0_K_Å": {"Sr": 0.039, "Zn": 0.037, "Zr": 0.036, "N": 0.055}, "rms_displacement_by_axis_at_298_K_Å": {"Sr": {"a": 0.066, "b": 0.066, "c": 0.099}, "Zn": {"a": 0.066, "b": 0.068, "c": 0.058}, "Zr": {"a": 0.072, "b": 0.076, "c": 0.066}, "N": {"a": 0.071, "b": 0.073, "c": 0.077}}}, "ground_state": {"method": "r²SCAN", "program": "dft", "energy_above_hull_meV_per_atom": 0, "magnetic_order": "none"}, "notes_on_the_results": {"notes": ["The zone's boundary is listed only where a wave doubles the cell. The softest mode there has 83% of its kinetic energy on Zr and 13% on Zn, and moves the atoms mostly along a. Zr moves furthest.", "The spectrum has no gap wider than 6 cm⁻¹.", "The remaining notes are on the crystal's structure and ground state.", "At its size, the gap in r²SCAN is typically 20 to 40% too narrow, by our tests, and can be under half the real one."]}, "run_times": {"this_property": ["r²SCAN single point, 74 runs: from 17 s (16 atoms, 256 k-points) to 55 s (32 atoms, 128 k-points) on 16 vCPUs (AMD EPYC), summing to 46 min.", "r²SCAN DFPT permittivity and Born charges with their ground state (16 atoms, 108 k-points, further k-points of its own for the field's response): 42 s on 16 vCPUs (AMD EPYC).", "phonopy, phonon spectrum and thermal properties from given force constants (16 atoms): 4 s on 4 vCPUs (AMD EPYC).", "phonopy, phonon density of states from given force constants (16 atoms): 2 s on 4 vCPUs (AMD EPYC).", "phonopy, phonon dispersion from given force constants (16 atoms): 2 s on 4 vCPUs (AMD EPYC).", "Together these used 12 vCPU-hours."]}}